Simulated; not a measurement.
{"formula": "K2ReCl6", "space_group": "Fm-3m", "property": "orbital make-up of the electronic states", "method": {"name": "r²SCAN+rVV10, with Löwdin's projections of the states", "program": "our DFT code", "known_error": "In our tests on 61 crystals, our DFT code and VASP agreed within 0.05 eV on a centre and 1 point on a share nine times in ten, but another choice of orbitals often changes a share by 10 to 60% of itself, and typically moves a centre by 0.1 eV, or by 0.3 for an early metal's d and 0.7 for a metal's p."}, "notes": ["Our DFT code projects the states on free atoms' orbitals, made orthogonal by Löwdin's method, and our own script averages over energy, so counts and shares are approximate.", "A shell's centre is the mean energy of the middle 80% of its filled states, over all its element's atoms, and its marks are the means around their 10% and 90% points. Its count includes its share of the bonds, so a formally empty shell has one too.", "Energies are from the valence-band top, and states are counted down to −12 eV, or −17 for K 3p and Cl 3p. A shell may have gaps between its marks, so its centre is a mean and needn't be a level. Weight in a distant band can pull a mark far out, and the centre too.", "The shares of the highest filled and the lowest empty state are means over any states that are degenerate with them. Those within 0.3 eV can differ, since a flatter band nearby can outweigh that state.", "The rest of the states lies in shells that aren't named, such as most elements' outer s, or in no orbital, as between the atoms. Most metals' empty p shells aren't projected on, so their neighbours' counts and shares take in part of that weight.", "These states are calculated without spin–orbit coupling, which would split Re 5d.", "The remaining notes are on the crystal's structure and ground state.", "Without a U, the gap in r²SCAN+rVV10 of a compound with moments on an open d shell can be several times too narrow.", "The magnetic orders were compared without spin–orbit coupling, which is strong on Re, and can change which is lowest.", "r²SCAN+rVV10 can choose the wrong magnetic order, or give one to a crystal that really has none."], "structure": {"cell": {"a": 9.73}, "sites": [["K", "8c", 0.25, 0.25, 0.25], ["Re", "4a", 0, 0, 0], ["Cl", "24e", 0.2424, 0, 0]], "relaxed_in": "r²SCAN+rVV10", "starting_structure": "a measured one from the Crystallography Open Database"}, "values": {"filled_shells": {"K 3p": {"electrons_per_atom": 6.0, "centre_eV": -12.85, "lower_mark_eV": -12.9, "upper_mark_eV": -12.8}, "Re 5d": {"electrons_per_atom": 5.0, "centre_eV": -3.19, "lower_mark_eV": -5.0, "upper_mark_eV": -0.3}, "Cl 3p": {"electrons_per_atom": 5.5, "centre_eV": -2.97, "lower_mark_eV": -4.9, "upper_mark_eV": -1.5}}, "shares_within_0.3_eV_of_the_valence_band_top_percent": {"Re 5d": 55, "Cl 3p": 44, "the rest": 2}, "shares_within_0.3_eV_of_the_conduction_band_bottom_percent": {"Re 5d": 76, "Cl 3p": 19, "the rest": 4}, "shares_of_the_highest_filled_state_percent": {"Re 5d": 53, "Cl 3p": 46, "the rest": 1}, "shares_of_the_lowest_empty_state_percent": {"Re 5d": 79, "Cl 3p": 15, "the rest": 6}}, "ground_state": {"method": "r²SCAN+rVV10", "program": "our DFT code", "energy_above_hull_meV_per_atom": 0, "magnetic_order": "antiferromagnetic"}, "notes_on_the_results": {"notes": ["The highest energy at which K 3p holds most of the states is −12.80 eV, and the next band begins 6.80 eV above that."]}, "run_times": {"this_property": ["Our DFT code, r²SCAN+rVV10 single point with density of states (18 atoms, 48 k-points, 384-point k-mesh for the density of states, spin-polarised): 26 s on 16 vCPUs (AMD EPYC)."]}}